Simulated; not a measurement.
{"property": "formation energy and charge levels of a defect in a 2D semiconductor or insulator", "host": "monolayer SnS₂ (1T)", "formula": "SnS2", "defect": "the atoms of CO on a site of S", "symbol": "CO_S", "series": ["Groups on a site of S, in monolayer SnS₂, with what is put in changing", "Monolayers with CO on the site of an anion, with the host changing"], "method": "Plane-wave PAW DFT in our DFT code, on a free-standing monolayer that repeats only in its plane, with no symmetry and no vibrations. r²SCAN+rVV10 made 95 rough relaxations in a cell of 36 sites at one k-point, from different sites, remade bonds, random moves and net spins, and from the lowest neutral shapes among 120 relaxations in the learned potential PET-MAD and in another. r²SCAN+rVV10 relaxed the lowest few at each charge in the main cell of 108 sites at Γ, and HSE06, which has no dispersion here, relaxed the lowest few of those, and each charge's shape at the next. r²SCAN+rVV10 also tried HSE06's lowest. rev-vdW-DF2 relaxed only r²SCAN+rVV10's lowest, or failing that HSE06's. Each of these three functionals has its own lattice, which is held. Forces were brought under 0.025 eV/Å. The charges from −2 to +2 were tried. The screened hybrid is a single point on HSE06's structure. It is r²SCAN with a share of exact exchange that follows the sheet's calculated screening, from 13% at short range to 100% at long range. Spin–orbit coupling is only in the values that name it, which are single points with any moment along the normal. Each listed charge's lowest state in the main cell was tested by our DFT code's search for lower electronic states. A charged cell is corrected to a lone defect by our own form of the dielectric-slab correction (after Komsa and others, Phys. Rev. X 4, 031044), with r²SCAN+rVV10's static polarisabilities and the far atoms' potentials.", "lab_check_and_known_error": "This kind missed its lab check for levels, sites and ionisation energies, and passed it for the type of doping. The levels were measured by tunnelling in Mo and W dichalcogenides on substrates, while these sheets are free, and are themselves uncertain by 0.1 to 0.35 eV. With spin–orbit shifts added, HSE06's one-electron levels missed 21 measured depths by 0.30 eV on average (14% of the gap, against a mark of 10%), mostly by being shallower, and ordered 87% of clearly different pairs rightly. Its charge transition levels missed 12 by 0.29 eV (15%), the screened hybrid's by 0.27 (14%), and both ordered only 55% rightly. HSE06 had the measured type of doping in 24 of 26 cases, and the site, shape or spin in 10 of 14, some of them measured on thicker crystals, and two hosts' ionisation energies missed by 3% on average. Before doubtful measurements were set aside those were 25 of 29, 10 of 15 and, for three hosts, 6%. No formation energy was checked against a measurement. In r²SCAN+rVV10, and mostly in Mo and W dichalcogenides, a cell about twice as large moved formation energies and levels by 0.02 eV on average (under 1% of the mean energy or gap), though a shallow carrier's can move by 0.2. In that functional VASP repeated 49 formation energies to 0.02 eV on average (0.7% of their mean size), and 99 levels to under 0.01 eV (0.3% of the gap). In 59 cases from across this kind, a search with three times the starts found an HSE06 state that was over 0.1 eV lower (4% of a typical gap) at 10 of 195 charges, by up to 0.85 eV, though at none in a Mo or W dichalcogenide.", "definitions": "A defect counts as named while its guests stay near their sites and no other atom leaves its own by most of a bond. Other defects of the same atoms, such as swaps, weren't searched in full. Charge transition levels are thermodynamic, between the lowest shapes and spins found at each charge, and include the weakly screened energy of charging a sheet in vacuum. Of the band gaps, only the screened hybrid's and G₀W₀'s have that energy too, so a level just beyond another method's edge (a negative depth) can be inside a free sheet's gap. The screened hybrid's depths can be a few tenths of an eV too large, as its gap is mostly wider than G₀W₀'s and lacks spin–orbit coupling. A substrate or a dielectric would narrow the gap, and make donors and acceptors shallower. A carrier spreads over the cell if its mean weight on the outer half of the atoms is over 60% of that on all. A charge that is only such a carrier isn't counted, and a method that doesn't hold a charge has no value for its levels. A defect that is positive at mid-gap acts as a donor, and one that is negative as an acceptor, while a neutral one may still be a deep trap. There two charges are given where a level lies within 0.1 eV, and a neutral defect's spread carrier counts as given up. The screening length is 2π times the in-plane polarisability. One-electron levels are Kohn–Sham eigenvalues above that method's valence band, aligned by the far atoms with no charge correction. They're among the ten bands on either side of the last filled one, less those that spread over the cell. Without spin or spin–orbit coupling each holds two electrons. HSE06's solid reservoirs have r²SCAN+rVV10's cells, which are scaled to its own minimum unless they hold layers, chains or molecules. In a limit that is rich in one of the host's elements, the monolayer sets the other's, and no further compound is considered. A method in which the monolayer is unstable against its elements has no such limits. Heights count from the bent sheet, and nearest atoms are in Å from the defect's middle, with z along the normal. Moments are Hirshfeld's. A small v is a vacancy.", "notes": ["In HSE06 and the screened hybrid the charge +2 is stable over less than 0.15 eV, which is within the method's error.", "In the screened hybrid the charge -2 is stable over less than 0.15 eV, which is within the method's error."], "host_values": {"lattice_constants_Å": {"HSE06": [3.66], "r²SCAN+rVV10": [3.655], "rev-vdW-DF2": [3.683]}, "bonds_in_HSE06_Å": {"Sn–S": [2.56]}, "band_gap_eV": {"HSE06": 2.52, "screened hybrid": 3.58, "r²SCAN+rVV10": 1.95, "rev-vdW-DF2": 1.48, "r²SCAN+rVV10 with spin–orbit coupling": 1.96, "G₀W₀ from r²SCAN, on HSE06's structure": 3.38}, "valence_band_from_the_vacuum_eV": {"HSE06": -7.44, "screened hybrid": -8.03, "r²SCAN+rVV10": -7.11, "rev-vdW-DF2": -6.95, "r²SCAN+rVV10 with spin–orbit coupling": -7.11}, "static_screening_length_in_r²SCAN+rVV10_Å": 46.2, "carriers_trapped_by_the_perfect_sheet": {"about": "In the same cells and methods, the sheet with no defect was searched for a pair of holes or of electrons that traps itself, from joined atoms and broken bonds, and in HSE06 for a single carrier, from a few distortions. A positive depth means that they are lower trapped than in the band, and a negative one that the state is metastable. No barrier to trapping was calculated, and none of this was checked against a measurement.", "states": [{"carriers": "two holes", "structure_in_HSE06": "Of the host's atoms, these have drawn together: S–S from 3.66 to 2.11 Å. Of the host's atoms, these have drawn apart: S–Sn from 2.56 to 3.73 Å and S–Sn from 2.56 to 3.74 Å. The sheet bends by 0.2 Å across the cell.", "transition": "(+2/0)", "above_the_valence_band_eV": {"HSE06": 0.08, "screened hybrid": 0.51, "r²SCAN+rVV10": -0.37}}]}, "formation_energy_eV_per_formula_unit": {"HSE06": -1.36, "r²SCAN+rVV10": -1.38, "rev-vdW-DF2": -1.11}}, "formation_energy_when_neutral_eV": {"from graphite, O₂ gas and α-S": {"HSE06": 1.0, "r²SCAN+rVV10": 0.87, "rev-vdW-DF2": 0.45}, "on the two limits": "They are lower bounds, since a guest's own compounds with the host's elements may form first, which can raise them by several eV.", "Sn-rich, with C from graphite and O from O₂ gas": {"HSE06": 0.32, "r²SCAN+rVV10": 0.18, "rev-vdW-DF2": -0.1}, "S-rich, with C from graphite and O from O₂ gas": {"HSE06": 1.0, "r²SCAN+rVV10": 0.87, "rev-vdW-DF2": 0.45}}, "charge_with_the_Fermi_level_at_mid_gap": {"HSE06": "+1 or 0", "screened hybrid": "+1 or 0", "r²SCAN+rVV10": "+1 or 0", "rev-vdW-DF2": "0"}, "charges_stable_within_the_gap": {"HSE06": [2, 1, 0], "screened hybrid": [2, 1, 0, -1, -2]}, "charge_transition_levels": [{"transition": "(+2/+1)", "caution": "Some of these results are doubtful; see the notes after them.", "from_the_vacuum_eV": {"HSE06": -7.18, "screened hybrid": -7.38, "r²SCAN+rVV10": -7.43, "rev-vdW-DF2": -7.3, "r²SCAN+rVV10 with spin–orbit coupling": -7.42}, "above_the_valence_band_eV": {"HSE06": 0.26, "screened hybrid": 0.65, "r²SCAN+rVV10": -0.31, "rev-vdW-DF2": -0.36, "r²SCAN+rVV10 with spin–orbit coupling": -0.31}, "below_the_conduction_band_eV": {"HSE06": 2.26, "screened hybrid": 2.93, "r²SCAN+rVV10": 2.27, "rev-vdW-DF2": 1.84, "r²SCAN+rVV10 with spin–orbit coupling": 2.26}, "notes_on_the_results": {"caution": ["In HSE06 and the screened hybrid the perfect sheet's own level for trapped holes is deeper than this one or within 0.2 eV of it, so in this step the defect holds them little better, if at all. At the charge +2 the same atoms were 0.8 eV lower as another defect, in HSE06, which isn't counted."]}}, {"transition": "(+1/0)", "from_the_vacuum_eV": {"HSE06": -6.14, "screened hybrid": -6.19, "r²SCAN+rVV10": -6.18, "rev-vdW-DF2": -6.31, "r²SCAN+rVV10 with spin–orbit coupling": -6.18}, "above_the_valence_band_eV": {"HSE06": 1.31, "screened hybrid": 1.83, "r²SCAN+rVV10": 0.93, "rev-vdW-DF2": 0.63, "r²SCAN+rVV10 with spin–orbit coupling": 0.93}, "below_the_conduction_band_eV": {"HSE06": 1.22, "screened hybrid": 1.75, "r²SCAN+rVV10": 1.02, "rev-vdW-DF2": 0.85, "r²SCAN+rVV10 with spin–orbit coupling": 1.02}}, {"transition": "(0/-1)", "from_the_vacuum_eV": {"HSE06": -4.84, "screened hybrid": -4.93, "r²SCAN+rVV10": -5.01, "rev-vdW-DF2": -5.19, "r²SCAN+rVV10 with spin–orbit coupling": -5.0}, "above_the_valence_band_eV": {"HSE06": 2.61, "screened hybrid": 3.09, "r²SCAN+rVV10": 2.11, "rev-vdW-DF2": 1.76, "r²SCAN+rVV10 with spin–orbit coupling": 2.11}, "below_the_conduction_band_eV": {"HSE06": -0.08, "screened hybrid": 0.49, "r²SCAN+rVV10": -0.15, "rev-vdW-DF2": -0.27, "r²SCAN+rVV10 with spin–orbit coupling": -0.15}}, {"transition": "(-1/-2)", "from_the_vacuum_eV": {"HSE06": -4.46, "screened hybrid": -4.48, "r²SCAN+rVV10": -4.53, "rev-vdW-DF2": -4.78, "r²SCAN+rVV10 with spin–orbit coupling": -4.53}, "above_the_valence_band_eV": {"HSE06": 2.98, "screened hybrid": 3.55, "r²SCAN+rVV10": 2.58, "rev-vdW-DF2": 2.17, "r²SCAN+rVV10 with spin–orbit coupling": 2.58}, "below_the_conduction_band_eV": {"HSE06": -0.46, "screened hybrid": 0.04, "r²SCAN+rVV10": -0.63, "rev-vdW-DF2": -0.68, "r²SCAN+rVV10 with spin–orbit coupling": -0.62}}], "agreement_of_the_methods": "HSE06, r²SCAN+rVV10 and rev-vdW-DF2 agree on the sign of the formation energy from the elements, and span 0.55 eV, or 55% of the largest. HSE06, screened hybrid, r²SCAN+rVV10 and rev-vdW-DF2 agree on its charge at mid-gap, though a level lies close to there. From the vacuum, the 4 functionals' (+2/+1) levels span 0.25 eV, or 10% of HSE06's gap. From the vacuum, the 4 functionals' (+1/0) levels span 0.17 eV, or 7% of HSE06's gap. From the vacuum, the 4 functionals' (0/-1) levels span 0.35 eV, or 14% of HSE06's gap. From the vacuum, the 4 functionals' (-1/-2) levels span 0.32 eV, or 13% of HSE06's gap.", "states": [{"charge": 2, "method": "HSE06", "net_spin_μB": 0, "structure": "One C lies 0.21 Å beyond the sheet's outer plane of atoms, with 1 O at 1.18 Å, 1 S at 1.80 Å and 1 Sn at 2.20 Å. One O lies 0.97 Å outwards and 1.31 Å sideways from a site of S, with 1 C at 1.18 Å. From it, that site's other neighbours are 3 Sn at 3.03, 3.65 and 4.51 Å. Of the host's atoms, these have drawn apart: S–Sn from 2.56 to 3.30 Å.", "Bader_charges_e": ["C +0.75", "O -1.14"], "one_electron_levels_in_the_gap_eV": {"HSE06": ["0.16: filled, 62% on S, 16% on O, 12% on C, 10% on Sn"], "r²SCAN+rVV10 with spin–orbit coupling": ["0.20 (×2): filled", "1.79 (×2): empty"]}, "charge_correction_eV": 2.37, "nearest_atoms": ["C -0.36 -0.95 1.66", "O -0.24 -0.03 2.40", "S -1.59 -2.25 1.85", "Sn 0.79 -1.23 -0.19", "Sn -1.50 2.13 -0.26", "Sn 2.67 2.17 -0.26", "S 2.58 -2.22 1.43", "S -3.12 1.06 1.37", "S -1.28 -0.08 -1.38", "Sn -3.21 -1.09 0.01", "S 0.59 2.98 -1.43", "S -1.25 4.04 1.35", "S 2.43 4.06 1.36", "S 4.20 1.01 1.35", "S 2.44 -0.03 -1.50", "Sn -1.26 -4.35 0.13", "S 0.54 -3.30 -1.40"], "next_states_found": [{"higher_by_eV": {"HSE06": 0.39}, "net_spin_μB": 0, "structure": "One C lies 1.26 Å from the sheet's middle plane, bridging two atoms, with 2 S at 1.67 Å and 1 Sn at 2.13 Å. One O lies 0.97 Å inwards and 0.15 Å sideways from a site of S, with 3 Sn at 2.10 (×2) and 2.16 Å. Of the host's atoms, these have drawn apart: S–Sn from 2.56 to 3.13 Å, S–Sn from 2.56 to 3.15 Å and S–Sn from 2.56 to 3.23 Å (×2). The sheet bends by 0.3 Å across the cell."}]}, {"charge": 1, "method": "HSE06", "net_spin_μB": 1, "structure": "One C lies 0.07 Å outwards and 0.38 Å sideways from a site of S, with 1 O at 1.14 Å and 2 Sn at 2.54 Å. From it, that site's other neighbours are 1 Sn at 3.32 Å. One O lies 1.16 Å outwards from a site of S, with 1 C at 1.14 Å.", "largest_moments_μB": ["C 0.15", "O 0.15", "Sn 0.11", "Sn 0.11", "S 0.06", "S 0.06", "S 0.06"], "Bader_charges_e": ["C +0.83", "O -1.12"], "one_electron_levels_in_the_gap_eV": {"HSE06": ["1.13: up, filled, 49% on S, 21% on Sn, 20% on C, 11% on O", "2.09: down, empty, 52% on S, 27% on Sn, 13% on C, 8% on O"], "r²SCAN+rVV10 with spin–orbit coupling": ["0.94: filled", "1.47: empty"]}, "charge_correction_eV": 0.6, "nearest_atoms": ["C -0.15 -0.09 1.48", "O 0.15 0.09 2.57", "Sn -1.76 1.17 -0.03", "Sn 0.14 -2.11 -0.03", "Sn 2.23 1.29 -0.39", "S -1.67 -0.96 -1.40", "S -1.68 -3.09 1.48", "S -3.52 0.09 1.48", "S 1.96 -0.94 -1.47", "S 0.16 2.17 -1.47", "S 3.77 0.18 1.31", "S 2.04 3.18 1.31", "S -1.63 3.26 1.44", "S 2.01 -3.04 1.44"], "next_states_found": [{"higher_by_eV": {"HSE06": 0.81}, "net_spin_μB": 1, "structure": "One C lies 0.15 Å beyond the sheet's outer plane of atoms, with 1 O at 1.18 Å, 1 S at 1.81 Å and 1 Sn at 2.20 Å. One O lies 0.93 Å outwards and 1.29 Å sideways from a site of S, with 1 C at 1.18 Å. From it, that site's other neighbours are 3 Sn at 3.04, 3.74 and 4.05 Å. Of the host's atoms, these have drawn apart: S–Sn from 2.56 to 3.32 Å. The sheet bends by 0.2 Å across the cell."}]}, {"charge": 0, "method": "HSE06", "net_spin_μB": 0, "structure": "One C lies 0.08 Å inwards and 0.37 Å sideways from a site of S, with 1 O at 1.16 Å and 2 Sn at 2.34 Å. From it, that site's other neighbours are 1 Sn at 3.29 Å. One O lies 0.98 Å outwards and 0.16 Å sideways from a site of S, with 1 C at 1.16 Å. The sheet bends by 0.2 Å across the cell.", "Bader_charges_e": ["C +0.68", "O -1.15"], "one_electron_levels_in_the_gap_eV": {"HSE06": ["1.20: filled, 50% on S, 21% on Sn, 15% on C, 13% on O"], "r²SCAN+rVV10 with spin–orbit coupling": ["1.10 (×2): filled"]}, "nearest_atoms": ["C -0.23 -0.13 1.37", "O 0.23 0.13 2.40", "Sn 0.02 -2.08 0.10", "Sn -1.80 1.07 0.11", "Sn 2.15 1.25 -0.45", "S -1.82 -1.05 -1.38", "S -1.84 -3.19 1.56", "S -3.69 0.01 1.56", "S 3.69 0.15 1.28", "S 1.98 3.13 1.28", "S 1.90 -0.99 -1.49", "S 0.09 2.15 -1.49", "S 1.99 -3.10 1.49", "S -1.69 3.28 1.49"]}, {"charge": -1, "method": "HSE06", "net_spin_μB": 1, "structure": "One C lies 0.17 Å inwards and 0.24 Å sideways from a site of S, with 1 O at 1.17 Å and 2 Sn at 2.36 Å. From it, that site's other neighbours are 1 Sn at 2.80 Å. One O lies 0.98 Å outwards and 0.05 Å sideways from a site of S, with 1 C at 1.17 Å.", "largest_moments_μB": ["Sn 0.22", "S 0.11", "S 0.11", "O 0.10", "S 0.09", "S 0.09", "C 0.06"], "Bader_charges_e": ["C +0.60", "O -1.15"], "one_electron_levels_in_the_gap_eV": {"HSE06": ["1.36: up, filled, 51% on S, 22% on Sn, 14% on C, 13% on O", "1.65: up, filled, 56% on S, 27% on Sn, 10% on C, 7% on O", "0.12: down, filled, 92% on S, 8% on Sn", "1.43: down, filled, 51% on S, 22% on Sn, 14% on C, 13% on O", "2.43: down, empty, 61% on S, 33% on Sn"], "r²SCAN+rVV10 with spin–orbit coupling": ["1.26: filled", "1.34: filled", "1.38: filled", "1.82: empty"]}, "charge_correction_eV": 0.61, "nearest_atoms": ["C 0.08 -0.05 1.24", "O -0.08 0.05 2.40", "Sn 1.69 1.12 -0.03", "Sn -0.13 -2.03 -0.03", "Sn -1.99 1.14 -0.22", "S 1.77 -1.03 -1.48", "S 3.60 0.03 1.49", "S 1.77 -3.14 1.49", "S -0.09 2.28 -1.57", "S -2.03 -1.06 -1.57", "S -1.96 3.26 1.40", "S -3.81 0.06 1.40", "S 1.68 3.30 1.47", "S -2.03 -3.11 1.47"]}, {"charge": -2, "method": "HSE06", "net_spin_μB": 0, "structure": "One C lies 0.24 Å inwards from a site of S, with 1 O at 1.18 Å and 3 Sn at 2.41 Å. One O lies 0.94 Å outwards from a site of S, with 1 C at 1.18 Å.", "Bader_charges_e": ["C +0.53", "O -1.17"], "one_electron_levels_in_the_gap_eV": {"HSE06": ["0.08: filled, 92% on S, 8% on Sn", "0.17 (×3): filled, 92% on S, 8% on Sn", "1.62 (×2): filled, 53% on S, 24% on Sn, 12% on O, 11% on C"], "r²SCAN+rVV10 with spin–orbit coupling": ["0.07 (×2): filled", "0.16 (×6): filled", "1.47 (×4): filled"]}, "charge_correction_eV": 2.44, "nearest_atoms": ["C 0.00 0.00 1.18", "O 0.00 0.00 2.36", "Sn 0.00 -2.06 -0.08", "Sn -1.78 1.04 -0.08", "Sn 1.78 1.03 -0.08", "S -1.96 -1.12 -1.58", "S 1.96 -1.13 -1.58", "S 0.00 2.27 -1.58", "S -1.92 -3.20 1.48", "S -3.74 -0.05 1.48", "S 1.92 -3.21 1.47", "S -1.82 3.27 1.48", "S 3.74 -0.06 1.47", "S 1.82 3.28 1.48"]}], "lowest_neutral_shapes_of_the_search": [{"method": "r²SCAN+rVV10, roughly, in the small cell", "above_the_lowest_eV": 0.0, "net_spin_μB": 0, "structure": "One C lies 0.09 Å inwards and 0.36 Å sideways from a site of S, with 1 O at 1.17 Å and 2 Sn at 2.35 Å. From it, that site's other neighbours are 1 Sn at 3.22 Å. One O lies 0.99 Å outwards and 0.11 Å sideways from a site of S, with 1 C at 1.17 Å."}, {"method": "r²SCAN+rVV10, roughly, in the small cell", "above_the_lowest_eV": 1.43, "net_spin_μB": 0, "structure": "One C lies 1.28 Å from the sheet's middle plane, bridging two atoms, with 2 S at 1.72 Å and 1 Sn at 2.09 Å. One O lies 0.96 Å inwards and 0.16 Å sideways from a site of S, with 3 Sn at 2.08 (×2) and 2.26 Å. Of the host's atoms, these have drawn apart: S–Sn from 2.57 to 3.18 Å (×2). The sheet bends by 0.1 Å across the cell."}, {"method": "r²SCAN+rVV10, roughly, in the small cell", "above_the_lowest_eV": 2.02, "net_spin_μB": 0, "structure": "One C lies 1.99 Å inwards and 0.87 Å sideways from a site of S, with 1 O at 1.40 Å, 2 S at 1.83 and 1.85 Å and 1 Sn at 2.16 Å. From it, that site's other neighbours are 2 Sn at 2.80 and 2.88 Å. One O lies 1.02 Å inwards and 0.26 Å sideways from a site of S, with 1 C at 1.40 Å and 2 Sn at 2.17 and 2.36 Å. Of the host's atoms, these have drawn apart: S–Sn from 2.57 to 3.13 Å, S–Sn from 2.57 to 3.23 Å and S–Sn from 2.57 to 3.30 Å. The sheet bends by 0.2 Å across the cell."}], "run_times": ["r²SCAN+rVV10 single point in our DFT code (36 atoms): 12 s on 4 vCPUs (AMD EPYC).", "r²SCAN+rVV10 rough relaxations of the search, up to eight in turn, in our DFT code, 18 runs (37 atoms): 34 to 727 s each on 4 vCPUs (AMD EPYC 9755).", "relaxations with a learned potential, and not DFT (37 atoms): 13 s on one shared H100.", "relaxations with the learned potential PET-MAD, and not DFT (37 atoms): 135 s on 16 vCPUs (Intel Xeon).", "r²SCAN+rVV10 single point in our DFT code, 7 runs (108 to 109 atoms): 35 to 172 s each on 16 vCPUs (AMD EPYC, AMD EPYC 9755, Intel Xeon 6975P-C, Intel Xeon Platinum 8488C).", "r²SCAN+rVV10 relaxation in our DFT code, 9 runs (109 atoms): 147 to 548 s each on 16 vCPUs (AMD EPYC 9755, Intel Xeon 6975P-C, Intel Xeon Platinum 8488C).", "HSE06 single point in our DFT code (108 atoms): 15 s on one H200.", "HSE06 relaxation in our DFT code, 16 runs (109 atoms): 16 to 72 s each on one H100.", "HSE06 search for a lower electronic state in our DFT code, 5 runs (109 atoms): 41 to 46 s each on one H100.", "r²SCAN+rVV10 search for a lower electronic state in our DFT code, 5 runs (109 atoms): 258 to 345 s each on 16 vCPUs (AMD EPYC 9755, Intel Xeon 6975P-C).", "screened hybrid single point in our DFT code (108 atoms): 28 s on one H200.", "screened hybrid single point with a search for a lower electronic state in our DFT code, 5 runs (109 atoms): 49 to 117 s each on one H100.", "rev-vdW-DF2 single point in our DFT code (108 atoms): 37 s on 16 vCPUs (AMD EPYC).", "rev-vdW-DF2 relaxation with a search for a lower electronic state in our DFT code, 5 runs (109 atoms): 129 to 321 s each on 16 vCPUs (Intel Xeon 6975P-C).", "r²SCAN+rVV10 spin–orbit single point in our DFT code (108 atoms): 14 s on one H200.", "r²SCAN+rVV10 spin–orbit single point with a search for a lower electronic state in our DFT code, 5 runs (109 atoms): 13 to 35 s each on one H100."]}